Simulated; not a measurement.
{"formula": "TiGe2", "space_group": "Fddd", "property": "dilute substitutional solute", "of": {"solute": "Hf"}, "method": {"name": "r²SCAN supercell, relaxed in a fixed cell and corrected for its strain", "program": "dft", "known_error": "In pure non-magnetic metals, plain r²SCAN missed 22 measured heats of solution by 0.13 eV on average and up to 0.5, 32 changes of volume by 0.6 Å³ and up to 3.8, with transition metals' the worst, and 18 bindings with a vacancy by 0.07 eV and up to 0.2, and all three heats at saturation were 0.3 to 0.7 eV too high; no compound was checked."}, "notes": ["One atom of Hf took the place of one of Ti or Ge in a supercell of 48 atoms that repeats every 10.0 Å, and the atoms were relaxed in the fixed cell. Each of two unlike sites was calculated.", "No site between the atoms was calculated. Each relaxation kept its starting symmetry, so a lower form with less would have been missed. Zero-point motion and the entropy of vibrations are left out.", "The remaining notes are on the crystal's structure and ground state.", "A real form can lie above another if it is made at high pressure or temperature. DFT can also misrank two forms, as r²SCAN puts rutile above anatase, and hcp Co above bcc."], "caution": "The crystal's structure or ground state is in some doubt; see the notes after the results.", "values": {"replaces": "Ti", "heat_of_solution_from_its_element_eV": -1.3, "chemical_potential_of_the_replaced_atom_for_that_heat_from_its_element_eV": -1.33, "heat_of_solution_at_saturation_eV": 0.38, "change_of_volume_Å3_per_solute_atom": 5.9}, "structure": {"origin_choice": 2, "cell": {"a": 5.031, "b": 8.618, "c": 8.755}, "sites": [["Ti", "8a", 0.125, 0.125, 0.125], ["Ge", "16f", 0.125, 0.4572, 0.125]], "relaxed_in": "r²SCAN", "starting_structure": "a calculated one from the Materials Project"}, "ground_state": {"method": "r²SCAN", "program": "dft", "energy_above_hull_meV_per_atom": 48, "magnetic_order": "none"}, "notes_on_the_results": {"notes": ["Its heat of solution on Ti is −1.30 eV, counted from hcp Hf (space group P6_3/mmc), so dissolving it gives off heat. That is for the growth of the host that favours the solute most, with a chemical potential, counted from the element at 0 K, of −1.33 eV for Ti, in equilibrium with elemental Ge. It would be 0.58 eV on Ge, in the growth that favours each. At saturation the heat on Ti is 0.38 eV, with chemical potentials, counted from the elements at 0 K, of −1.68 eV for Hf and −1.33 eV for Ti, in equilibrium with elemental Ge and solid Hf₂Ti₃Ge₄ from Alexandria. That heat depends on how stable solid Hf₂Ti₃Ge₄ really is, for which only a predicted structure was used. The higher that is, the less dissolves. The host lies 48 meV per atom above its competing phases, which set the chemical potentials. Its own atoms' are on average that much higher, and one element's may be several times that, which would shift the heats.", "Relaxing moves the nearest atoms: 10 Ge by 0.04 Å outwards on average. By the cell's stress and the host's bulk modulus, each atom of Hf would swell the crystal by 5.9 Å³, or 38% of a mean atom's volume. For the fixed cell's strain, 0.01 eV has been taken off its energy there. No moment was put on the solute.", "The remaining notes are on the crystal's structure and ground state.", "Another structure of this formula, one built by analogy with a form of HfGe₂, in space group Cmcm, lies 10 meV per atom below the crystal."]}, "run_times": {"this_property": ["Choice of a supercell: 3 s on 16 vCPUs (AMD EPYC).", "r²SCAN single point, 3 runs (6 atoms, 12×12×12 k-mesh): 22 to 30 s each on 4 vCPUs (AMD EPYC), summing to 79 s.", "r²SCAN single point, 4 runs (48 atoms): from 81 s (3×3×3 k-mesh, spin-polarised) to 4.2 min (6×6×6 k-mesh) on 16 vCPUs (AMD EPYC), summing to 8.9 min.", "r²SCAN relaxation in a fixed cell, 4 runs (48 atoms, 3×3×3 k-mesh): from 35 s to 66 s (both of those: 4 steps) on 16 vCPUs (AMD EPYC), summing to 3.3 min.", "Together these used 3.4 vCPU-hours.", "Its runs, timed or not, include those on the perfect crystal, but not any shared ones behind its elements' energies and its competing phases."]}}